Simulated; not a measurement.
{"formula": "BaLaBiO4", "space_group": "Imma", "property": "electric field gradients and quadrupole couplings", "method": {"name": "r²SCAN", "program": "dft", "known_error": "In our tests on 74 crystals, 83 quadrupole couplings of various elements lay typically 10% from the measured ones, and within 25% four times in five, though small ones can be far off."}, "notes": ["The gradients are for atoms at rest. Vzz is the tensor's principal value of largest size. A coupling is the size of eQVzz/h, for the isotope's tabulated quadrupole moment Q (Stone, IAEA, INDC(NDS)-0833, 2021, and for Bi arXiv:2503.19488). A site's number counts its element's sites in the structure's order. The gradients are calculated with harder PAW data than usual, which can change the gradients at elements other than Bi by about a tenth.", "Spin–orbit coupling is left out, which can move the gradients at and beside Bi. In our tests it moved some heavy elements' by next to nothing, and Bi's in Bi₂Se₃ by over half.", "The remaining notes are on the crystal's structure and ground state.", "With spin–orbit coupling a gap in r²SCAN is usually too narrow, so it needn't be nearer the real one than the gap without."], "caution": "Some of these results are doubtful; see the notes after them.", "structure": {"cell": {"a": 7.265, "b": 7.474, "c": 10.318}, "sites": [["Ba", "4e", 0, 0.25, 0.6239], ["La", "4a", 0, 0, 0], ["Bi", "4c", 0.25, 0.25, 0.25], ["O", "8h", 0, 0.035, 0.2354], ["O", "8i", 0.2142, 0.25, 0.018]], "relaxed_in": "r²SCAN", "starting_structure": "a calculated one from the Alexandria database"}, "values": {"sites": {"Ba": {"Vzz_1e21_V_per_m2": -1.38, "asymmetry": 0.63, "isotope": "137Ba", "quadrupole_coupling_size_MHz": 7.88, "highest_NQR_line_MHz": 4.19}, "La": {"Vzz_1e21_V_per_m2": -22.3, "asymmetry": 0.09, "isotope": "139La", "quadrupole_coupling_size_MHz": 111, "highest_NQR_line_MHz": 23.8}, "Bi": {"Vzz_1e21_V_per_m2": -7.58, "asymmetry": 0.85, "Vzz_axis": "at 41° to its shortest bond (to O)", "isotope": "209Bi", "quadrupole_coupling_size_MHz": 77.3, "highest_NQR_line_MHz": 12.1}, "O1": {"Vzz_1e21_V_per_m2": -4.52, "asymmetry": 0.58, "isotope": "17O", "quadrupole_coupling_size_MHz": 2.8, "highest_NQR_line_MHz": 0.794}, "O2": {"Vzz_1e21_V_per_m2": 4.43, "asymmetry": 0.3, "isotope": "17O", "quadrupole_coupling_size_MHz": 2.74, "highest_NQR_line_MHz": 0.809}}}, "ground_state": {"method": "r²SCAN", "program": "dft", "energy_above_hull_meV_per_atom": 111, "magnetic_order": "none"}, "notes_on_the_results": {"notes": ["By Löwdin's projections, Bi's p orbital along the axis of Vzz holds 0.55 electrons, and the two across it 0.54 each on average. These counts move charge from anions to cations, so they compare only between sites with like neighbours, and to about 0.03 electron. In our tests an imbalance of under 0.2 electron followed the gradient poorly.", "Where the asymmetry is near 1, Vzz's sign and axis say little.", "The remaining notes are on the crystal's structure and ground state.", "Without spin–orbit coupling, a wide gap in r²SCAN of an oxide of Bi is typically within about 10% of the measured edge of absorption."]}, "run_times": {"this_property": ["r²SCAN single point with electric field gradients (14 atoms, 5×5×5 k-mesh, 800 eV cutoff): 36 s on 4 vCPUs (AMD EPYC).", "r²SCAN single point (14 atoms, 5×5×5 k-mesh): 20 s on 4 vCPUs (AMD EPYC).", "Together these used 3.7 vCPU-minutes."]}}